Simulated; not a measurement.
{"formula": "C14H11ClF3N", "space_group": "P-1", "property": "spin–orbit splittings at the band edges", "method": {"name": "r²SCAN with spin–orbit coupling", "program": "dft", "known_error": "In our tests on 11 semiconductors with no atom heavier than tellurium, r²SCAN's split-off energies were typically 5% under the measured ones (in Carrier and Wei, arXiv:cond-mat/0403409), while its gaps are usually too narrow, and its spin splittings have had only one test against measurement (Sakano et al., arXiv:1205.3005)."}, "notes": ["The bands, and so the gap, were made self-consistent with spin–orbit coupling, with no atom moved.", "The crystal has an inversion, which with time reversal keeps every level twofold, so no band's spins are split.", "Coordinates of k are in the reciprocal axes of the conventional cell.", "The remaining notes are on the crystal's structure and ground state.", "In a crystal of molecules, the gap in r²SCAN+rVV10 was typically 35 to 45% narrower than by G₀W₀ in our tests."], "values": {"r²SCAN_gap_without_the_coupling_eV": 2.19, "r²SCAN_gap_with_the_coupling_eV": 2.19, "valence_top_at": "near k = (0.25, 0.08, 0.33)", "conduction_bottom_at": "Γ", "valence_spin_splitting_meV": 0, "valence_spin_splitting_coefficient_α_eV_Å": 0, "conduction_spin_splitting_meV": 0, "conduction_spin_splitting_coefficient_α_eV_Å": 0}, "structure": {"cell": {"a": 4.919, "b": 7.336, "c": 16.857, "alpha": 91.68, "beta": 91.49, "gamma": 93.91}, "sites": [["C", "2i", 0.0345, 0.2205, 0.31], ["C", "2i", 0.0253, 0.4267, 0.6319], ["C", "2i", 0.0707, 0.5756, 0.1095], ["C", "2i", 0.0617, 0.9471, 0.1274], ["C", "2i", 0.1202, 0.3315, 0.9306], ["C", "2i", 0.1575, 0.4656, 0.4054], ["C", "2i", 0.1458, 0.6717, 0.7276], ["C", "2i", 0.1856, 0.2884, 0.3767], ["C", "2i", 0.1822, 0.4936, 0.6985], ["C", "2i", 0.2545, 0.8599, 0.1696], ["C", "2i", 0.2618, 0.6693, 0.1619], ["C", "2i", 0.3655, 0.1668, 0.4205], ["C", "2i", 0.3758, 0.3791, 0.7357], ["C", "2i", 0.4559, 0.5637, 0.203], ["H", "2i", 0.057, 0.0823, 0.2879], ["H", "2i", 0.0454, 0.0932, 0.1288], ["H", "2i", 0.0668, 0.4286, 0.101], ["H", "2i", 0.0484, 0.289, 0.6089], ["H", "2i", 0.2761, 0.5191, 0.4569], ["H", "2i", 0.2662, 0.079, 0.95], ["H", "2i", 0.2578, 0.7259, 0.7805], ["H", "2i", 0.2766, 0.3958, 0.9703], ["H", "2i", 0.4035, 0.9421, 0.206], ["H", "2i", 0.3819, 0.2415, 0.7101], ["H", "2i", 0.4606, 0.4248, 0.1792], ["N", "2i", 0.1212, 0.1495, 0.9204], ["Cl", "2i", 0.4147, 0.7861, 0.937], ["F", "2i", 0.2399, 0.0928, 0.4835], ["F", "2i", 0.4388, 0.0253, 0.3745], ["F", "2i", 0.4032, 0.7436, 0.5507]], "relaxed_in": "r²SCAN+rVV10", "starting_structure": "a measured one from the Crystallography Open Database"}, "ground_state": {"method": "r²SCAN+rVV10", "program": "dft", "energy_above_hull_meV_per_atom": 221, "magnetic_order": "none"}, "notes_on_the_results": {"notes": ["Without the coupling, neither edge is a threefold level that lies clear of the other bands, so no split-off energy is given.", "The remaining notes are on the crystal's structure and ground state.", "Its volume ends 5% smaller than in the measured structure from which it began. The calculation leaves out thermal and zero-point expansion."]}, "run_times": {"this_property": ["r²SCAN single point, 2 runs (60 atoms): 12 s (18 k-points) and 17 s (70 k-points) on 16 vCPUs.", "r²SCAN single point with band energies, 3 runs (60 atoms, 18 k-points): from 14 s (bands at 67 k-points) to 34 s (bands at 37 k-points) on 16 vCPUs, summing to 65 s.", "r²SCAN+SOC single point with band energies (60 atoms, 18 k-points, with a search for the band edges over many further k-points): 34 s on 16 vCPUs (AMD EPYC).", "Together these used 34 vCPU-minutes."]}}